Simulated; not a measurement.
{"material": "amorphous C₆₁H₃₉ at 1.680 g/cm³", "family": "covalent amorphous films", "design": {"base": "C", "second": "H", "second_percent": 39, "third": null, "third_percent": 0, "fourth": null, "fourth_percent": 0, "packing": 66}, "nominal_atomic_percent": {"C": 61.0, "H": 39.0}, "method": "One cell of this glass, which learned potentials quenched from the melt and DFT then relaxed. One cell's values scatter about the glass's. Springs hindered gas molecules from forming while it was hot, and where there is Si they also hinder any O from bonding to C or H. The density is an input. So fast a quench leaves far more dangling bonds than a real film has, and the composition may really crystallise or unmix. VASP then calculated the cells in r²SCAN+rVV10 at one k-point, without spin. A cell counts as relaxed if no force is over 0.15 eV/Å. A learned potential proposes how the ions follow a strain or a field, and directions in which it slides are pinned. That can leave one cell's modulus a fifth too high. The moduli are Voigt's averages, an upper bound. Neighbours are counted within 0.4 Å of the sum of their covalent radii but not across four-membered rings, and their means are over the atoms other than hydrogen. The mean bond length averages each kind of bond's median, and leaves out bonds to hydrogen. The formation energy is from the elements' crystals and molecules, whose runs had their own cutoff and k-meshes, with no correction. The electrons' responses are plain r²SCAN's. The spectrum is of independent electrons on a finer mesh, with the empty bands raised by HSE06's shift. The index is at 633 nm, from ε∞ in a finite field, with that spectrum's dispersion. A defect's absorption can pull a cell's index below √ε∞.", "check_against_measurements": {"summary": "Against measurements on deposited films, at their measured densities, this method's mean error, and its root-mean-square error in a change, were: Young's modulus 15% high and 31% (9 cases, and 4 with no value); index 31% high and 76% (10 cases, and 7 with no value); dielectric constant κ 4% low and 23% (13 cases, and 1 with no value). Over amorphous materials of all sorts, they were 1% high and 2% for 50 bond lengths, and 1% high and 13% for 53 coordination numbers. The index did no better than predicting no change. No formation energy or thermal conductivity was compared.", "properties": {"Young's modulus": {"bar": "missed, with an error in a change of 31%, against a bar of 22% and 143% for predicting no change", "least_change_taken_as_resolved": "37%"}, "dielectric constant κ": {"bar": "missed, with an error in a change of 23%, against a bar of 15% and 40% for predicting no change", "least_change_taken_as_resolved": "27%"}, "mean bond length": {"bar": "missed, with an error in a change of 2.7% among films, against a bar of 2% and 22% for predicting no change", "least_change_taken_as_resolved": "4%"}, "mean coordination number": {"bar": "missed, with an error in a change of 13% (15% among films), against a bar of 10% and 69% for predicting no change", "least_change_taken_as_resolved": "17%"}}, "failed": {"refractive index": "an error in a change of 76%, against a bar of 3.5% and 18% for predicting no change"}}, "atoms_in_the_cell": {"C": 84, "H": 54}, "density_g_per_cm3": 1.68, "youngs_modulus_gpa": 106.032, "mean_coordination": 3.31, "mean_bond_length_angstrom": 1.453, "formation_energy_ev_per_atom": 0.144, "pressure_gpa": 2.881, "bulk_modulus_gpa": 68.975, "shear_modulus_gpa": 42.624, "failures": [], "structure_from_the_learned_potential": {"cubic_cell_side_angstrom": 10.167, "positions_angstrom": {"C": [[3.451, 6.662, 4.234], [6.759, 8.365, 0.818], [4.31, 9.188, 5.089], [1.323, 3.757, 4.043], [3.952, 0.084, 7.499], [8.097, 1.573, 1.102], [6.071, 0.224, 6.417], [1.018, 7.164, 8.961], [1.133, 1.078, 2.185], [1.359, 9.621, 8.144], [2.752, 4.002, 9.938], [7.398, 9.51, 1.366], [7.181, 0.156, 5.45], [5.74, 7.999, 1.726], [0.615, 5.439, 7.213], [2.717, 3.048, 4.199], [6.098, 7.007, 8.988], [1.177, 8.85, 1.737], [4.595, 7.205, 1.365], [4.796, 9.963, 6.214], [9.679, 2.303, 9.626], [2.572, 1.038, 2.565], [8.458, 7.692, 9.294], [8.467, 6.773, 3.341], [9.454, 5.77, 3.828], [9.127, 4.455, 4.043], [4.74, 7.09, 4.039], [9.341, 8.756, 9.21], [3.04, 5.331, 3.984], [7.895, 5.352, 9.0], [9.862, 0.965, 9.147], [0.172, 3.366, 9.015], [1.688, 4.339, 7.543], [8.015, 9.288, 5.382], [5.888, 8.769, 2.937], [0.924, 3.099, 7.891], [1.627, 5.099, 3.956], [1.106, 7.376, 4.429], [7.885, 8.06, 6.205], [6.581, 5.707, 9.506], [0.553, 9.912, 2.611], [3.175, 1.83, 3.463], [0.777, 0.709, 8.189], [6.435, 3.906, 0.922], [6.48, 4.104, 3.43], [5.073, 0.182, 8.548], [2.551, 2.885, 5.697], [6.243, 0.799, 7.793], [10.126, 3.446, 4.266], [6.808, 9.796, 2.62], [8.088, 2.429, 4.621], [7.265, 1.238, 4.455], [3.302, 10.061, 2.059], [0.768, 4.893, 0.851], [2.975, 8.838, 5.106], [6.575, 3.346, 2.144], [2.028, 4.048, 1.077], [0.661, 6.123, 4.014], [5.993, 5.175, 0.455], [1.249, 1.838, 7.436], [8.215, 0.236, 0.646], [3.752, 4.154, 3.985], [4.756, 5.751, 1.03], [8.831, 6.329, 8.858], [6.957, 0.94, 3.174], [9.11, 10.082, 9.725], [1.923, 1.79, 6.18], [2.854, 4.026, 6.629], [0.579, 4.77, 9.519], [7.087, 7.813, 9.749], [1.989, 4.553, 8.997], [5.098, 8.433, 4.088], [8.851, 2.551, 0.559], [5.195, 3.934, 4.375], [9.44, 2.258, 4.663], [0.124, 5.961, 8.617], [0.434, 8.463, 8.41], [2.684, 8.903, 1.706], [2.828, 9.274, 7.953], [6.924, 1.887, 2.021], [3.314, 7.657, 1.358], [3.834, 3.005, 9.773], [2.468, 7.638, 4.566], [7.741, 3.865, 4.343]], "H": [[4.197, 1.561, 3.724], [6.508, 5.151, 3.138], [0.814, 9.756, 3.657], [4.586, 3.261, 9.029], [5.42, 6.411, 3.556], [0.808, 9.026, 0.726], [3.195, 4.918, 6.123], [1.113, 7.268, 10.032], [5.073, 7.238, 9.261], [0.845, 7.851, 2.015], [1.799, 0.939, 5.53], [7.005, 7.49, 5.891], [8.175, 4.32, 8.841], [9.637, 9.898, 2.525], [3.111, 8.937, 8.964], [7.215, 0.558, 8.224], [4.379, 10.1, 2.09], [6.182, 1.897, 7.761], [2.901, 8.354, 7.367], [0.392, 8.147, 4.673], [8.89, 7.769, 3.27], [2.017, 6.97, 8.573], [3.686, 3.707, 7.266], [1.761, 3.027, 1.33], [8.739, 3.563, 0.901], [9.9, 1.298, 4.824], [4.517, 5.185, 1.933], [6.709, 3.251, 0.101], [3.348, 2.074, 9.464], [2.649, 4.399, 1.889], [6.091, 1.487, 1.415], [0.077, 8.202, 7.392], [7.462, 4.325, 5.309], [5.356, 9.344, 8.851], [5.269, 2.941, 4.824], [10.107, 4.564, 1.467], [6.233, 7.1, 7.916], [7.744, 8.321, 7.246], [8.143, 6.5, 2.331], [4.333, 2.807, 0.551], [0.939, 5.929, 1.128], [3.941, 5.494, 0.345], [9.976, 5.007, 6.619], [3.54, 1.084, 7.371], [2.284, 9.436, 5.675], [2.598, 6.883, 1.104], [7.567, 6.84, 3.947], [0.598, 1.911, 2.62], [8.786, 9.33, 4.622], [5.402, 4.646, 5.185], [1.045, 1.158, 1.099], [8.748, 7.402, 6.126], [4.776, 0.71, 9.449], [1.053, 6.255, 6.641]]}}, "structure_relaxed_by_dft": {"cubic_cell_side_angstrom": 10.167, "positions_angstrom": {"C": [[3.447, 6.673, 4.235], [6.778, 8.36, 0.837], [4.318, 9.191, 5.118], [1.346, 3.752, 4.018], [3.983, 0.108, 7.533], [8.095, 1.578, 1.094], [6.092, 0.233, 6.429], [1.015, 7.154, 8.937], [1.119, 1.075, 2.2], [1.389, 9.622, 8.155], [2.729, 3.989, 9.92], [7.45, 9.493, 1.401], [7.209, 0.15, 5.469], [5.726, 8.023, 1.732], [0.583, 5.451, 7.187], [2.736, 3.053, 4.175], [6.078, 7.018, 9.016], [1.163, 8.837, 1.75], [4.581, 7.221, 1.346], [4.812, 9.981, 6.235], [9.681, 2.303, 9.614], [2.57, 1.04, 2.547], [8.456, 7.702, 9.283], [8.462, 6.769, 3.356], [9.462, 5.765, 3.825], [9.143, 4.44, 4.029], [4.734, 7.098, 4.033], [9.349, 8.758, 9.21], [3.048, 5.343, 3.978], [7.866, 5.35, 8.995], [9.885, 0.964, 9.144], [0.167, 3.373, 9.002], [1.676, 4.357, 7.52], [8.037, 9.27, 5.39], [5.897, 8.77, 2.95], [0.925, 3.107, 7.878], [1.632, 5.106, 3.945], [1.103, 7.397, 4.413], [7.88, 8.036, 6.199], [6.538, 5.687, 9.484], [0.555, 9.903, 2.637], [3.188, 1.84, 3.433], [0.79, 0.715, 8.178], [6.394, 3.876, 0.921], [6.494, 4.103, 3.443], [5.117, 0.207, 8.569], [2.568, 2.886, 5.688], [6.286, 0.82, 7.803], [10.151, 3.438, 4.263], [6.833, 9.791, 2.631], [8.118, 2.419, 4.628], [7.295, 1.23, 4.464], [3.294, 10.074, 2.011], [0.747, 4.894, 0.839], [2.985, 8.833, 5.15], [6.564, 3.342, 2.146], [1.998, 4.032, 1.061], [0.662, 6.127, 4.008], [5.96, 5.153, 0.431], [1.255, 1.844, 7.427], [8.263, 0.23, 0.671], [3.768, 4.165, 3.955], [4.748, 5.749, 1.057], [8.805, 6.332, 8.836], [6.971, 0.944, 3.186], [9.144, 10.08, 9.748], [1.935, 1.795, 6.164], [2.846, 4.051, 6.609], [0.563, 4.779, 9.501], [7.085, 7.831, 9.764], [1.976, 4.574, 8.98], [5.117, 8.439, 4.113], [8.818, 2.563, 0.516], [5.21, 3.94, 4.376], [9.473, 2.245, 4.665], [0.1, 5.963, 8.596], [0.448, 8.468, 8.404], [2.671, 8.915, 1.673], [2.872, 9.291, 8.02], [6.923, 1.881, 2.023], [3.302, 7.67, 1.299], [3.798, 2.979, 9.754], [2.461, 7.657, 4.563], [7.764, 3.852, 4.333]], "H": [[4.23, 1.601, 3.65], [6.538, 5.154, 3.158], [0.844, 9.743, 3.678], [4.561, 3.224, 9.014], [5.418, 6.419, 3.546], [0.752, 8.979, 0.745], [3.165, 4.947, 6.088], [1.116, 7.256, 10.012], [5.056, 7.256, 9.303], [0.859, 7.836, 2.065], [1.809, 0.94, 5.513], [6.998, 7.472, 5.867], [8.15, 4.309, 8.881], [9.633, 9.884, 2.582], [3.134, 9.036, 9.067], [7.266, 0.584, 8.224], [4.373, 10.136, 2.006], [6.218, 1.923, 7.76], [2.982, 8.336, 7.496], [0.378, 8.16, 4.668], [8.883, 7.771, 3.293], [2.012, 6.947, 8.544], [3.695, 3.756, 7.239], [1.709, 3.006, 1.287], [8.658, 3.589, 0.799], [9.936, 1.284, 4.835], [4.554, 5.202, 1.985], [6.614, 3.194, 0.101], [3.29, 2.06, 9.422], [2.633, 4.351, 1.881], [6.072, 1.468, 1.445], [0.101, 8.259, 7.369], [7.494, 4.296, 5.313], [5.397, 9.365, 8.877], [5.271, 2.944, 4.837], [10.079, 4.562, 1.451], [6.191, 7.128, 7.936], [7.718, 8.294, 7.242], [8.142, 6.508, 2.338], [4.282, 2.755, 0.539], [0.93, 5.93, 1.127], [3.917, 5.479, 0.392], [9.944, 5.004, 6.599], [3.56, 1.106, 7.414], [2.306, 9.404, 5.766], [2.592, 6.893, 1.03], [7.564, 6.816, 3.971], [0.593, 1.908, 2.65], [8.804, 9.306, 4.623], [5.407, 4.664, 5.19], [1.007, 1.157, 1.114], [8.742, 7.367, 6.132], [4.829, 0.746, 9.474], [1.001, 6.277, 6.605]]}}, "run_times": ["melt and quenches on learned NEPs in LAMMPS, and an anneal on PET-MAD-S 1.6, 6 runs (138 to 139 atoms): 6,391 to 13,255 s each on 4 vCPUs (AMD EPYC).", "r²SCAN+rVV10 relaxation in VASP, 6 runs (138 to 139 atoms): 480 to 1,241 s each on 16 vCPUs (AMD EPYC, Intel Xeon).", "a step, with no result, 4 runs: 82 to 4,862 s each on 16 vCPUs (AMD EPYC).", "r²SCAN+rVV10 elastic constants in VASP, 6 runs (138 to 139 atoms): 780 to 1,807 s each on 16 vCPUs (AMD EPYC).", "HSE06 levels in VASP, 4 runs (138 to 139 atoms): 71 to 538 s each on 16 vCPUs (AMD EPYC, Intel Xeon).", "r²SCAN optical spectrum in VASP, 4 runs (138 to 139 atoms): 396 to 548 s each on 16 vCPUs (AMD EPYC)."]}